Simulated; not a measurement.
{"formula": "Cu2SiS3", "space_group": "Cc", "property": "spontaneous polarisation and its reversal", "method": {"name": "r²SCAN, by the Berry phase along a path from a relaxed non-polar structure, at 0 K", "program": "The DFT code, with our own scripts for that structure, the path, the branch and the barrier", "known_error": "No measurement tests this route's polarisation, but those of 22 ferroelectric phases were typically 28% from the measured ones in our tests."}, "notes": ["The polarisation by this route is the change from the reference, a non-polar structure halfway to the reversed crystal, on the one branch that the Berry phase follows over 7 points of a path from there to the crystal, which are interpolated and not relaxed. It is the charge that this route carries, and one that moves other atoms, or turns whole molecules, can give another size or the opposite sign.", "The components add as vectors along the cell's oblique axes, and so aren't projections.", "The reference was relaxed with its symmetry held, and is given with its own axes, origin and order of sites.", "The shifts of the crystal's sites run from the reference to the crystal, and are measured from the mean of the S atoms.", "The ideal field comes from the path's steepest slope of the energy against the polarisation, with the whole crystal turning over at once. Real crystals switch at far lower fields, by moving the walls between domains, if they don't break down first.", "The search went on to far references, which take a large shear, or a shift of over 1.2 Å for some atom or 0.56 Å as a root mean square.", "Of four far references that were found, DFT was given only the one that a learned potential, PET-OMat, chose after relaxing each itself. No value here is the potential's.", "References were sought only in the crystal's primitive cell. An antipolar order that needs a larger cell wasn't tried, and could lie far lower, even below the crystal.", "The remaining notes are on the crystal's structure and ground state.", "A crystal with this formula and space group has been made, but this one began from another, predicted structure, and needn't have the same arrangement of atoms.", "r²SCAN puts Cu's and Ag's filled d levels too high, so such a compound's gap is typically 0.6 to 1.1 eV too narrow, and can close."], "caution": "Some of these results are doubtful; see the notes after them.", "structure": {"cell": {"a": 10.975, "b": 6.319, "c": 7.01, "beta": 120.54}, "sites": [["Cu", "4a", 0, 0.0807, 0], ["Cu", "4a", 0.1671, 0.4139, 0.5263], ["Si", "4a", 0.3163, 0.0831, 0.9914], ["S", "4a", 0.1274, 0.0865, 0.3744], ["S", "4a", 0.2924, 0.4044, 0.9005], ["S", "4a", 0.4456, 0.0746, 0.3682]], "relaxed_in": "r²SCAN", "starting_structure": "a calculated one from the Alexandria database"}, "values": {"spontaneous_polarisation_μC_per_cm2": null, "switching_barrier_upper_bound_meV_per_atom": 137, "polar_well_depth_upper_bound_meV_per_atom": 96.1, "ideal_switching_field_upper_bound_MV_per_cm": 96.6, "polarisation_by_this_route_μC_per_cm2": 62.5, "its_components_along_the_axes_μC_per_cm2": {"a": 30.7, "c": 72.2}, "quanta_between_branches_μC_per_cm2": {"a": 84.0, "c": 53.6}, "shifts_along_the_polarisation_Å": {"Cu1": 1.2, "Cu2": 0.38, "Si": 0.67, "S1": -0.5, "S2": 0.12, "S3": 0.39}, "reference_band_gap_eV": 0.96, "reference_energy_above_the_crystal_meV_per_atom": 96.1, "reference_structure": {"space_group": "C2/c", "cell": {"a": 11.335, "b": 6.544, "c": 6.508, "beta": 119.17}, "sites": [["Cu", "8f", 0.1503, 0.0697, 0.1698], ["Si", "4e", 0, 0.5752, 0.25], ["S", "4e", 0, 0.9047, 0.25], ["S", "8f", 0.1465, 0.4248, 0.1748]]}}, "ground_state": {"method": "r²SCAN", "program": "dft", "energy_above_hull_meV_per_atom": 22, "magnetic_order": "none"}, "notes_on_the_results": {"notes": ["The polarisation is given as this route's and not as the crystal's, since the route breaks covalent bonds of S and Si, and so doesn't show that a field could reverse the crystal.", "The path has a hump, 51% of the way from the crystal to the reference. It may be far smaller or absent on a better path, and another route could be easier. Without the hump, the barrier would be the reference's own height.", "The path has a gap at every point that was calculated.", "A far one, in space group C2/c, lies 393 meV per atom above the crystal. It gives no polarisation, since it has no gap, or one under 0.15 eV, in r²SCAN (whose gaps are usually too narrow).", "The remaining notes are on the crystal's structure and ground state.", "Another structure of this formula, one from the Materials Project in space group Cc too but with its atoms arranged differently, lies 16 meV per atom below the crystal."]}, "run_times": {"this_property": ["r²SCAN relaxation, 4 runs (12 atoms): from 6 s (96 k-points, 2 steps) to 14 s (100 k-points, 11 steps) on 16 vCPUs (AMD EPYC), summing to 39 s.", "r²SCAN single point, 2 runs (12 atoms): 17 s (180 k-points) and 18 s (196 k-points) on 4 vCPUs (AMD EPYC).", "r²SCAN single point with band energies, 2 runs (12 atoms): 13 s (108 k-points, bands at 195 k-points) and 15 s (120 k-points, bands at 151 k-points) on 16 vCPUs (AMD EPYC).", "r²SCAN single point with band energies, 3 runs (12 atoms): from 11 s (108 k-points, bands at 15 k-points) to 17 s (108 k-points, bands at 27 k-points) on 4 vCPUs (AMD EPYC), summing to 41 s.", "r²SCAN single point with Berry-phase polarisation, 7 runs (12 atoms, 6×6×6 k-mesh): 56 to 77 s each on 4 vCPUs (AMD EPYC), summing to 8.3 min.", "r²SCAN single point with Berry-phase polarisation, 6 runs (12 atoms, 294 k-points): 47 to 61 s each on 16 vCPUs (AMD EPYC), summing to 5.1 min.", "The learned potential PET-OMat, screening of polarisation-switching paths (12 atoms, 4 paths): 26 s on 4 vCPUs (Intel Xeon).", "r²SCAN single point with Berry-phase polarisation, stopped by an error, 2 runs (12 atoms, 294 k-points): 26 to 37 s each on 16 vCPUs (AMD EPYC).", "Together these used 2.6 vCPU-hours."]}}